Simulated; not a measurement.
{"formula": "Ag3CuS2", "space_group": "I4_1/amd", "property": "an insulator's gap by GW with its levels iterated, and r²SCAN's screening held", "method": {"name": "evGW₀, starting from the crystal as relaxed in r²SCAN", "program": "VASP 6.6.1; our DFT code", "as_run": ["evGW₀, by VASP on top of our DFT code's G₀W₀, on the structure that r²SCAN relaxed in our DFT code, without spin–orbit coupling or phonons. The levels in G are iterated, while the orbitals and the screening stay r²SCAN's."], "by_quantity": ["band gap, least direct gap: evGW₀"], "in_general": "The quasiparticle levels are put back into the Green's function until they reproduce themselves, while the orbitals and the screening stay r²SCAN's. That suits s and p semiconductors, and fails where r²SCAN's bands are poor. Spin–orbit coupling and phonons are left out. On nine simple solids it missed measured gaps, with phonons' effect removed, by 0.1 eV on average and 0.4 at worst. Our DFT code calculates the first step and VASP the further cycles. Our own scripts extrapolate the first step in plane waves and k-points, add the cycles' change, and interpolate onto denser bands."}, "notes": ["evGW₀, by VASP on top of our DFT code's G₀W₀, on the structure that r²SCAN relaxed in our DFT code, without spin–orbit coupling or phonons. The levels in G are iterated, while the orbitals and the screening stay r²SCAN's."], "structure": {"origin_choice": 2, "cell": {"a": 8.537, "c": 12.064}, "sites": [["Ag", "8c", 0, 0, 0], ["Ag", "16g", 0.3153, 0.5653, 0.875], ["Cu", "8e", 0, 0.25, 0.2245], ["S", "16h", 0, -0.0023, 0.2131]], "relaxed_in": "r²SCAN", "starting_structure": "a measured one from the Crystallography Open Database"}, "values": {"band_gap_by_evGW₀_in_eV": 1.0, "least_direct_gap_by_evGW₀_in_eV": 1.0}, "notes_on_the_results": {"notes": ["Band gap by evGW₀: 1.00 eV, direct, at Γ.", "Between the two edge states r²SCAN gives a gap of 0.47 eV, one step of GW from it gives 0.92 and evGW₀ gives 1.00.", "One step keeps only the share Z of the correction, 0.75 at the top and 0.76 at the bottom, and iterating the levels restores part of the rest.", "Convergence: the first step is our DFT code's, extrapolated in its k-mesh and basis, with a remainder that is fitted to higher cutoffs in small cells. What the cycles add to it is VASP's, on 4 k-points with the screening cut off at 100 eV. The numerical error is about ±0.09 eV, its largest part from the first step's extrapolations."], "on_the_method": {"caveats": ["The numerical error is about ±0.09 eV, its largest part from the first step's extrapolations."], "uncertainty_of_the_calculation": {"band gap": "0.09 eV"}}}, "run_times": {"this_calculation": ["Our DFT code, G₀W₀@r²SCAN quasiparticle energies with their ground state, 2 runs (24 atoms): 64 s (1 k-point, 4,361 bands, 260 eV screening cutoff) and 66 s (16 k-points, 1,174 bands, 100 eV screening cutoff) on 16 vCPUs.", "Our DFT code, G₀W₀@r²SCAN quasiparticle energies with their ground state (24 atoms, 3×3×3 k-mesh, 1,174 bands, 100 eV screening cutoff): 30 s on 60 vCPUs (AMD EPYC).", "Our DFT code, G₀W₀@r²SCAN quasiparticle energies with their ground state, 3 runs (24 atoms, 1 k-point): from 10 s (1,174 bands, 100 eV screening cutoff) to 38 s (2,292 bands, 165 eV screening cutoff) on 4 vCPUs (AMD EPYC), summing to 64 s.", "Our DFT code, r²SCAN single point with band energies (24 atoms, 75 k-points, bands at 7 k-points): 14 s on 4 vCPUs (AMD EPYC)."]}}